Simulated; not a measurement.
{"formula": "Zr2Nb3W", "space_group": "R-3m", "property": "optical response and colour of a metal", "method": {"name": "r²SCAN", "program": "dft", "known_error": "In our tests on 21 metals, its reflectance near 633 nm missed the measured one by 4 percentage points in the median, but by 19 to 28 in copper, TiN and AuAl₂, and in an earlier test by 38 in VN."}, "notes": ["The spectrum is that of independent particles, without local fields or spin–orbit coupling. The free electrons' damping isn't calculated, but taken as 0.1 eV. The transitions between bands are smeared by 0.1 eV, and their lifetimes, which would smooth peaks and dips, are left out.", "A reflectance is a flat surface's at normal incidence, and the colour is that of its mirror reflection in daylight. They and ε are means over polarisations. The film is free-standing and has that mean ε, and the sunlight is AM1.5G. The sphere is far smaller than the wavelength, and a value for a range is a mean over photon energy. The dip is the lowest clear local minimum from 390 to 750 nm, and its place is only rough.", "The lowest plasmon is taken as the first energy at which ε₁ rises through zero with an ε₂ under 2, or under 5 if that zero is sharp. The strongest peak of energy loss can lie far higher. Over 8 eV ε₁ often grazes zero, so the plasmon can be many eV wide, and another zero could have counted. Its energy hasn't been tested against measurement."], "structure": {"cell": {"a": 5.547, "c": 13.311}, "sites": [["Zr", "6c", 0, 0, 0.3743], ["Nb", "9d", 0.5, 0, 0.5], ["W", "3a", 0, 0, 0]], "relaxed_in": "r²SCAN", "starting_structure": "a guess, made by putting other elements into another crystal's structure, and relaxing or resizing it with learned potentials"}, "values": {"unscreened_plasma_energy_of_free_electrons_eV": 4.61, "least_unscreened_plasma_energy_over_polarisations_eV": 4.46, "polarisation_of_plasmon_and_onset": "none, as they are those of the mean ε", "lowest_plasmon_eV": 10.24, "interband_onset_eV": null, "reflectance_percent": {"450 nm": 64, "550 nm": 63, "633 nm": 61, "650 nm": 60}, "permittivity_at_633_nm": {"ε1": 3.3, "ε2": 34}, "dip_in_reflectance": {"wavelength_nm": 700, "reflectance_percent": 59}, "interband_ε2": {"0.5 eV": 85, "0.75 eV": 51, "1 eV": 36, "1.25 eV": 33, "1.5 eV": 30, "2 eV": 34, "3 eV": 19, "5 eV": 11}, "colour_CIELAB": {"L*": 83, "a*": -1, "b*": -1, "C*": 1}, "sunlight_absorbed_by_an_opaque_piece_percent": 36, "daylight_through_a_10_nm_film_percent": 12, "width_of_hyperbolic_range_eV": 0.0, "absorption_of_a_small_sphere_in_water_um2_per_um3": {"400 to 700 nm": 9.8, "700 to 1350 nm": 4.2}, "mean_interband_ε2_from_800_to_2500_nm": 44}, "ground_state": {"method": "r²SCAN", "program": "dft", "energy_above_hull_meV_per_atom": 54, "magnetic_order": "none"}, "notes_on_the_results": {"notes": ["The free electrons' plasma energy is 4.61 eV (4.5 across c and 4.9 along c). The mean ε₁ first rises through zero at 1.46 eV, but with an ε₂ of 31 that is too damped to count as a plasmon. The lowest zero that is sharp, or has little loss, is the plasmon at 10.24 eV.", "The mean ε₂ of the transitions between bands is already over 1 at 0.3 eV, the lowest energy that is looked at, so no onset is given. A clear window, in which it stays under 1 just above the plasmon, is looked for only where the plasmon lies under 5 eV.", "The absorption of a small sphere of it in water has no strong, clear peak between 0.5 and 5 eV, but rises to 47 μm² per μm³ by 5 eV. The sphere's plasmon needs ε₁ near −3.5 and a small ε₂."]}, "run_times": {"this_property": ["r²SCAN single point with independent-particle optics (6 atoms, 8×8×8 k-mesh, 105 bands, k·p interpolation between the k-points): 63 s on 4 vCPUs (AMD EPYC)."]}}